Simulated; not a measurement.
{"formula": "RbAg2HfF8", "space_group": "C2/m", "property": "effective masses", "method": {"name": "r²SCAN without spin–orbit coupling or phonons, as the bare bands' conductivity masses, averaged over each edge's carriers at 300 K", "program": "The DFT code and BoltzTraP2 26.3.1"}, "notes": ["A carrier's mass is the harmonic mean over directions.", "The distance to the next band is the least at one k-point, among the states within 0.1 eV of the edge.", "A density-of-states mass is that of one band with both spins which would hold as many carriers.", "The moments are held in their order, which a real crystal may have lost at 300 K. Another order, even of nearly the same energy, can halve or double a heavy mass.", "Coordinates of k are in the reciprocal axes of the conventional cell.", "The remaining notes are on the crystal's structure and ground state.", "r²SCAN can choose the wrong magnetic order, or give one to a crystal that really has none."], "caution": "Some of these results are doubtful; see the notes after them.", "structure": {"cell": {"a": 8.007, "b": 7.141, "c": 7.928, "beta": 102.74}, "sites": [["Rb", "2a", 0, 0, 0], ["Ag", "4i", 0.4587, 0, 0.771], ["Hf", "2c", 0, 0, 0.5], ["F", "4i", 0.2566, 0, 0.5307], ["F", "4i", 0.3399, 0, 0.0036], ["F", "8j", 0.0217, 0.193, 0.6861]], "relaxed_in": "r²SCAN", "starting_structure": "a calculated one from the Alexandria database"}, "values": {"electron_mass_mₑ": 15, "electron_masses_by_direction_mₑ": {"at 17° from [101]": 7.6, "along b": 19, "at 16° from [10−1]": 42}, "electron_density_of_states_mass_mₑ": 8.8, "effective_density_of_conduction_states_at_300_K_per_cm3": 6.6e+20, "conduction_bottom_at": "zone-boundary point k = (1, 0, 0)", "distance_to_the_next_conduction_band_of_its_spin_eV": 3.26, "distance_to_the_conduction_bottom_of_the_other_spin_eV": 3.21, "hole_mass_mₑ": 8.5, "hole_masses_by_direction_mₑ": {"at 4° from a": 6.8, "at 4° from the normal to the ab plane": 9.1, "along b": 10}, "hole_density_of_states_mass_mₑ": 5.3, "effective_density_of_valence_states_at_300_K_per_cm3": 3e+20, "valence_top_at": "zone-boundary point k = (1, 0, 0)", "distance_to_the_next_valence_band_of_its_spin_eV": 0.67, "distance_to_the_valence_top_of_the_other_spin_eV": 0.37}, "ground_state": {"method": "r²SCAN", "program": "dft", "energy_above_hull_meV_per_atom": 92, "magnetic_order": "ferromagnetic", "kind_of_order_is_decided_in_this_method": false}, "notes_on_the_results": {"notes": ["The gap of these bands, 0.35 eV, is well under HSE06's, 0.95, so their edges may be other states than the real ones, or have other shapes.", "The remaining notes are on the crystal's structure and ground state.", "The magnetic order is undecided, since the lowest states are too close to rank with confidence.", "In r²SCAN, a gap as narrow as this crystal's is often half the real one, or less."], "on_the_method": {"known_error": "We have no test on magnets or on bands as narrow as its electrons' and holes', whose masses depend strongly on the functional, and whose real carriers often hop as small polarons."}}, "run_times": {"this_property": ["r²SCAN single point with band energies, 4 runs (12 atoms, 192 k-points, spin-polarised): from 8 s (bands at 74 k-points) to 47 s (bands at 320 k-points) on 16 vCPUs, summing to 2.0 min.", "BoltzTraP2, band interpolation and Boltzmann transport (12 atoms, 3 bands, 332 irreducible k-points): 3 s on 4 vCPUs (AMD EPYC).", "Together these used 33 vCPU-minutes."]}}